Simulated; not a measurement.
{"formula": "Ta3V8Pt", "space_group": "R3m", "property": "plasma frequency and Fermi velocity", "method": {"name": "r²SCAN", "program": "The DFT code and BoltzTraP2 26.3.1", "known_error": "In our tests on 28 metals, its plasma frequencies missed the measured ones by 13% in the median and were mostly too high, most of all in the magnets Fe and FeSn, at 1.7 and 2.6 times the measured."}, "notes": ["BoltzTraP2 interpolated the bands from 2480 irreducible k-points. The sums over the Fermi surface are at 300 K, without spin–orbit coupling. The plasma frequency is Drude's, unscreened. All electrons are taken to have one mean free path λ, which isn't calculated. Correlations that make electrons heavier are left out."], "structure": {"cell": {"a": 5.009, "c": 24.186}, "sites": [["Ta", "3a", 0, 0, 0], ["Ta", "3a", 0, 0, 0.1239], ["Ta", "3a", 0, 0, 0.4982], ["V", "3a", 0, 0, 0.3116], ["V", "3a", 0, 0, 0.8124], ["V", "9b", 0.1653, 0.8347, 0.3937], ["V", "9b", 0.1666, 0.8334, 0.896], ["Pt", "3a", 0, 0, 0.6228]], "relaxed_in": "r²SCAN", "starting_structure": "a calculated one from the Alexandria database"}, "values": {"plasma_frequency_eV": 3.15, "rms_fermi_velocity_1e5_m_per_s": 2.5, "resistivity_times_mean_free_path_1e-16_ohm_m2": 14.6, "lowest_plasma_frequency_eV": 2.87, "highest_plasma_frequency_eV": 3.28, "resistivity_times_mean_free_path_along_best_axis_1e-16_ohm_m2": 13.4, "resistivity_times_mean_free_path_along_worst_axis_1e-16_ohm_m2": 17.7}, "ground_state": {"method": "r²SCAN", "program": "dft", "energy_above_hull_meV_per_atom": 86, "magnetic_order": "none"}, "notes_on_the_results": {"notes": ["The plasma frequency is 3.28 eV in the ab plane and 2.87 along c, with a root mean square of 3.15. On their own k-mesh, these sums have 0.89 states per eV and atom at the Fermi level.", "The resistivity times λ is 13.4 × 10⁻¹⁶ Ω m² in the ab plane and 17.7 along c, with a harmonic mean of 14.6."]}, "run_times": {"this_property": ["r²SCAN single point with band energies (12 atoms, 256 k-points, bands at 58 k-points): 50 s on 4 vCPUs (Intel Xeon).", "r²SCAN single point with band energies, 10 runs (12 atoms, 256 k-points): from 18 s (bands at 132 k-points) to 1.8 min (bands at 320 k-points) on 16 vCPUs, summing to 7.2 min.", "BoltzTraP2, band interpolation and Boltzmann transport, 5 runs (12 atoms, 7 bands): from 5 s (58 irreducible k-points) to 48 s (2,480 irreducible k-points) on 4 vCPUs (AMD EPYC), summing to 74 s.", "Together these used 2.1 vCPU-hours."]}}